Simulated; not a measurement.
{"title": "Selective deposition: a molecule's loss from a full layer of aniline on hydroxylated monoclinic ZrO₂(-111), with 4.5 bridging OH per nm², by heat", "notation": "A star marks what is bound to the surface. Where an atom or a bond is called the face's, it may be the layer's.", "scope": "Only a few sorts of loss were searched, and “the by-product” is whatever leaves the layer. The molecule's going back as it came isn't among them. A step that takes a proton of the face's was tried only for a molecule with one nearby. No other isomer of what leaves was searched.", "series": [{"series": "Selective deposition: a molecule's loss from a layer of aniline on each surface, by heat", "what_changes": "the surface"}, {"series": "Selective deposition: a molecule's loss from a layer of each inhibitor on hydroxylated monoclinic ZrO₂(-111), with 4.5 bridging OH per nm², by heat", "what_changes": "the inhibitor"}], "method": {"slab": "The slab was cut from the bulk crystal, with 3 trilayers, of which the lowest is held. Water was split on it, at places that were sought with the learned potential PET-MAD and ranked in r²SCAN+rVV10. Its back has the same ending, which is held too. It carries a layer of C₆H₆N from aniline, held by N–Zr bonds, in place of some of the face's OH (aniline + OH* → C₆H₆N* + H₂O), with 3 in the cell, or 2.3 per nm². Learned potentials proposed that packing, and it's full by our own criterion. For each sort of loss up to three molecules were tried, from the half that the potential finds better held (or the nearest pairs, for a disulfide), and the easiest is given. A weaker one may go sooner, and the last ones later. For this record DFT relaxed all but the 45 held atoms of the slab's 159 (Zr₃₆C₁₈H₂₇N₃O₇₅), in a periodic cell of 11.97 by 12.18 Å at 114° (1.33 nm²) that is 30 Å high.", "dft": "Plane-wave PAW DFT, with a cutoff of 540 eV (around which the plane waves fade out), the Γ point alone, Gaussian smearing of 0.01 eV and a dipole correction. Each gas is one molecule in a box, at the same cutoff. Structures were converged on r²SCAN+rVV10's own forces, to 0.03 eV/Å unless a doubt says otherwise, by our optimiser, in which a learned potential only chooses the next point. Each energy is then a single point with a search for lower electronic states, magnetic ones included. The values in HSE06-D3(BJ), optB88-vdW, rev-vdW-DF2 and ωB97M-V are such single points on r²SCAN+rVV10's structures, and not those methods' own minima or saddles.", "search_for_reactions": "The sorts of reaction were chosen by rule, from the molecule's groups and the face's sites. Each was searched with the potential PET-MAD (PET-MAD-S 1.6, learned from r²SCAN without spin), with D3(BJ) added, from many conformers at a few sites of each kind, by climbing from half-made bonds and by driving them. DFT followed the likeliest paths of the likeliest sorts, going by their tops and by how firmly their products are held. A product is its own path's, and a lower one may lie at another site. A saddle has a negative curvature in DFT, and was followed down on both sides. No barrier was searched for between the layer and a path's own start. A lower path, or another reaction altogether, may exist.", "warnings": "The optimiser's points go through the program's interface for dynamics, which can warn of a trajectory's energy whenever the search jumps to an unrelated structure. A real change of electronic state at a given structure shows against its single point, and is then listed as a doubt.", "states": "All of these are r²SCAN+rVV10's, unless a key names another method. An atom's number is its place in the cell, and a bonded neighbour is any atom within about 1.3 times the sum of the covalent radii, which at a saddle can be a mere contact. Energies count from the surface before the step, with any arriving gas far away. An imaginary wavenumber is from DFT's curvature along a direction that the optimiser's model gave, so its size is a lower limit. A slab's gap and edges are those of the whole thin slab at its k-points, surface states and underside included, so they aren't the material's own. Where a molecule has no bound empty level, its LUMO is a state of its box. The dipole is the whole cell's, and is positive where its positive end is on top. Lists of vibrations hold the other atoms still, and so can give a smaller imaginary one. Positions are those of the molecule and the atoms that hold it, with the vacuum along +z."}, "known_errors": ["This method's transition states missed our check against measurements: r²SCAN+rVV10 put 18 of 19, mostly of small molecules on silicon and metals, lower against the gas than experiments do, and was off by 0.38 eV on average (76% of their mean size, or 3.7 decades in a rate at 250 °C), and rev-vdW-DF2 by 0.30 eV (59%). A second check judged r²SCAN+rVV10's mean errors by pass marks that we fixed beforehand. Its measurements are mostly of small molecules, and its desorptions mostly of weakly bound ones, near 200 K. The 55 free-energy barriers to desorption from metals were 22% off, mostly too high, which passes, but is no better than guessing one value for all (rev-vdW-DF2 was 30% off, mostly too low, and misses). Without Au and Ag r²SCAN+rVV10's error is 32%, which would miss. The 31 on bare oxides and graphite were 18% off, which passes (rev-vdW-DF2 was 29% off, and misses). The 20 prefactors of desorption were 1.5 decades off, mostly too high, which only just passes, but is no better than guessing one value for all. The 16 free-energy barriers to a first reaction on metals were 26% off, mostly too low, which misses (rev-vdW-DF2 was 26% off, mostly too low, and misses). The 14 free-energy barriers to a layer's decomposition on metals were 51% off, mostly too high, which misses, and is no better than guessing one value for all (rev-vdW-DF2 was 50% off, and misses). The worst was four times too high, in a perfect layer that left its fragments no free site, and 3 more layers gave no value. The 10 chances that a precursor reacts at a collision were 4.2 decades off, too high in 8, which misses, and is no better than guessing one value for all (rev-vdW-DF2 was 4.0 decades off, too high in 8, and misses). About half of those references are our estimates from the dose that saturates a face, whereas the calculation is for its best site. The 12 chances that H₂ or CH₄ reacts at a collision with a metal were 1.6 decades off, too high in 12, which passes (rev-vdW-DF2 was 1.0 decades off, too high in 10, and passes). The 43 full layers' densities were 27% off, which misses. On metals the outcome was right for 42 of 43 molecules that react on heating, and 18 of 27 that leave whole, which misses. Another 5 of its slowest cases hadn't ended. No rate was checked for a precursor of Mo, Ru or Hf, on a native oxide, or for any precursor on a layer.", "Outside the rates, energies are electronic ones, extrapolated to no smearing, with no zero-point, thermal or entropy terms and no spin–orbit coupling. They hold for this slab and coverage, and the slab's size wasn't varied for this case.", "The layer is one small, perfect patch, and its neighbours' rearranging adds noise to every energy. A molecule beside a gap, a step or an earlier loss may go much sooner. One that has made further bonds to the face or to its neighbours, which this layer leaves out, may go much later.", "These are calculated steps on ideal slabs, and no forecast of whether or where a film grows, even where the methods agree. A rule that we built on such steps called 22 of 50 published cases of selective deposition rightly (44%), where always saying “no selectivity” gets 25."], "reactions": [{"sort": "leaving with a proton of the face's", "equation": "C₆H₆N* + H* → aniline", "reacting_bonds": {"where_the_path's_search_began": "with the proton of an OH bonded to two Zr, for the second molecule that was tried", "bonds_to_form": ["H120–N121"], "bonds_to_break": ["O117–H120"], "bonds_free_to_break_or_stay": ["N121–Zr99"]}, "outcome": "One saddle was found on the path.", "values": [{"quantity": "energy of the highest saddle, from the surface before it", "eV": {"r²SCAN+rVV10": 0.33, "HSE06-D3(BJ)": 0.33, "optB88-vdW": 0.29, "rev-vdW-DF2": 0.27, "ωB97M-V": 0.44}, "agreement": "The slab's 5 methods with dispersion agree on the sign, and span 0.17 eV, or 52% of r²SCAN+rVV10's value."}, {"quantity": "reaction energy with all the products on the surface, from the surface before it", "eV": {"r²SCAN+rVV10": -0.1, "HSE06-D3(BJ)": -0.12, "optB88-vdW": -0.2, "rev-vdW-DF2": -0.18, "ωB97M-V": -0.1}, "agreement": "The slab's 5 methods with dispersion agree on the sign, and span 0.10 eV, or 100% of r²SCAN+rVV10's value."}, {"quantity": "reaction energy with the by-product in the gas, from the surface before it", "eV": {"r²SCAN+rVV10": 1.62, "HSE06-D3(BJ)": 1.8, "optB88-vdW": 1.58, "rev-vdW-DF2": 1.35, "ωB97M-V": 1.77}, "agreement": "The slab's 5 methods with dispersion agree on the sign, and span 0.45 eV, or 28% of r²SCAN+rVV10's value."}, {"quantity": "desorption energy of the by-product, which includes the surface's relaxation afterwards, with no barrier searched for", "eV": {"r²SCAN+rVV10": 1.73, "HSE06-D3(BJ)": 1.91, "optB88-vdW": 1.77, "rev-vdW-DF2": 1.53, "ωB97M-V": 1.87}, "agreement": "The slab's 5 methods with dispersion agree on the sign, and span 0.38 eV, or 22% of r²SCAN+rVV10's value."}], "states": [{"state": "the path's start", "is": "a minimum", "energy_eV": 0.0, "lengths_Å": {"H120–N121": 2.93, "O117–H120": 0.97, "N121–Zr99": 2.19}}, {"state": "the saddle", "is": "a saddle", "energy_eV": 0.33, "lengths_Å": {"H120–N121": 1.38, "O117–H120": 1.18, "N121–Zr99": 2.35}, "angles_deg": {"O117–H120–N121": 171, "Zr99–N121–H120": 98}, "imaginary_wavenumber_per_cm": 870, "bonded_neighbours_Å": {"Zr99": "O111 2.07, O90 2.11, O96 2.16, O106 2.18, O87 2.18, O78 2.25, N121 2.35", "O117": "H120 1.18, Zr103 2.11, Zr91 2.14", "H120": "O117 1.18", "N121": "H128 1.02, C122 1.40, Zr99 2.35"}, "bader_charges_e": {"Zr99": 2.65, "O117": -1.3, "H120": 0.58, "N121": -1.27}, "gap_eV": {"r²SCAN+rVV10": 2.82, "HSE06-D3(BJ)": 3.58}, "dipole_e_Å": -0.18}, {"state": "the path's end", "is": "a minimum", "energy_eV": -0.1, "lengths_Å": {"H120–N121": 1.03, "O117–H120": 2.1, "N121–Zr99": 2.47}, "bonded_neighbours_Å": {"Zr99": "O111 2.06, O90 2.11, O87 2.15, O96 2.15, O106 2.16, O78 2.20, N121 2.47", "O117": "Zr103 2.02, Zr91 2.02", "H120": "N121 1.03", "N121": "H128 1.02, H120 1.03, C122 1.41, Zr99 2.47"}, "bader_charges_e": {"Zr99": 2.65, "O117": -1.26, "H120": 0.46, "N121": -1.22}, "gap_eV": {"r²SCAN+rVV10": 2.89, "HSE06-D3(BJ)": 3.66}, "dipole_e_Å": 0.01}, {"state": "the surface after the step", "is": "a minimum", "bonded_neighbours_Å": {"Zr99": "O111 2.04, O106 2.09, O90 2.11, O78 2.12, O87 2.15, O96 2.16", "O117": "Zr91 1.98, Zr103 1.99"}, "bader_charges_e": {"Zr99": 2.64, "O117": -1.23}, "gap_eV": {"r²SCAN+rVV10": 2.81, "HSE06-D3(BJ)": 3.58}, "band_edges_from_the_vacuum_eV": {"r²SCAN+rVV10": {"highest_filled": -5.13, "lowest_empty": -2.32}, "HSE06-D3(BJ)": {"highest_filled": -5.52, "lowest_empty": -1.94}}, "dipole_e_Å": -0.17}, {"state": "the leaving gas", "is": "a molecule of C₆H₇N", "lengths_Å": {"H120–N121": 1.01}, "bonded_neighbours_Å": {"H120": "N121 1.01", "N121": "H128 1.01, H120 1.01, C122 1.39"}, "bader_charges_e": {"H120": 0.39, "N121": -1.15}, "homo_lumo_gap_eV": {"r²SCAN+rVV10": 4.29, "HSE06-D3(BJ)": 5.05}}], "vibrations_at_its_top": {"method": "r²SCAN+rVV10, harmonic, with imaginary wavenumbers written as negative", "moving_atoms": "C6H7N", "zero_point_energy_less_the_reactants_eV": -0.11, "wavenumbers_per_cm": [3478, 3194, 3185, 3170, 3140, 3130, 1624, 1602, 1513, 1512, 1487, 1387, 1359, 1303, 1274, 1205, 1184, 1170, 1090, 1042, 1011, 991, 972, 893, 843, 836, 787, 772, 718, 637, 569, 538, 531, 425, 369, 248, 207, 111, 99, 68, 53, -832]}, "positions_Å": {"the saddle": "O78 1.65 5.69 12.08; O87 3.26 7.32 13.46; O90 2.49 3.76 13.69; Zr91 1.50 1.79 14.10; O96 0.95 7.57 14.57; Zr99 2.04 5.73 14.30; Zr103 -1.22 3.56 14.63; O106 4.07 5.38 15.01; O111 0.04 5.21 14.39; O117 0.46 2.83 15.67; H120 1.06 3.74 16.13; N121 1.73 4.89 16.47; C122 1.10 5.89 17.20; C123 1.81 6.98 17.75; C124 1.14 8.05 18.32; C125 -0.25 8.09 18.37; C126 -0.97 7.00 17.88; C127 -0.30 5.91 17.33; H128 2.69 4.79 16.78; H129 2.89 6.99 17.69; H130 1.71 8.88 18.72; H131 -0.77 8.94 18.80; H132 -2.05 6.98 17.95; H133 -0.87 5.05 17.03", "the surface after the step": "O78 1.64 5.69 12.10; O87 3.28 7.37 13.41; O90 2.50 3.77 13.69; Zr91 1.45 1.82 14.16; O96 0.98 7.61 14.55; Zr99 2.05 5.77 14.18; Zr103 -1.16 3.55 14.70; O106 3.92 5.44 15.08; O111 0.17 5.27 14.77; O117 0.36 2.62 15.61"}}], "rates": {"about": "Rates are by transition-state theory, from each named method's energies on r²SCAN+rVV10's structures, with a value for each temperature. The spread is the range of the methods' logarithms. rev-vdW-DF2 and optB88-vdW are close kin, so their agreement shows little. Gases are ideal, with their translation, rigid rotation, symmetry number and spin. Calculated vibrations are r²SCAN+rVV10's harmonic ones, of the whole molecule and of the surface's light atoms that it engages. A small imaginary one counts as real, and any under 50 cm⁻¹ is raised to that. Every site is taken to cover 0.2 nm², to match the calculated one, to ignore its neighbours and to trap each molecule that strikes it while it's empty. Desorption follows from that by detailed balance. “At once” marks a constant over kT/h, about 10¹³ s⁻¹, where this theory fails and no spread is given. A reaction's rate is how fast an unreacted site is converted for good, if that were its only reaction. A layer's group that leaves as a molecule counts as lost only once it's in the gas. Tunnelling, other conformers and a weakly bound molecule's free gliding are left out, so the spread isn't the whole error. These are single steps on an ideal face, and not rates of growth.", "celsius": [150, 250, 350, 450], "reactions": [{"equation": "C₆H₆N* + H* → aniline", "vibrations": "calculated", "over_its_transition_state": {"log10_prefactor_per_second_at_250_C": 12.7, "arrhenius_activation_energy_eV_at_250_C": {"r²SCAN+rVV10": 0.23, "rev-vdW-DF2": 0.16, "optB88-vdW": 0.18, "HSE06-D3(BJ)": 0.22, "ωB97M-V": 0.33}, "log10_rate_constant_per_second": {"r²SCAN+rVV10": [10.0, 10.5, 10.9, 11.1], "rev-vdW-DF2": [10.8, 11.1, 11.4, 11.6], "optB88-vdW": [10.5, 10.9, 11.2, 11.4], "HSE06-D3(BJ)": [10.0, 10.5, 10.9, 11.1], "ωB97M-V": [8.7, 9.5, 10.0, 10.4], "spread": [2.1, 1.6, 1.4, 1.2]}}, "log10_reverse_rate_constant_per_second": {"r²SCAN+rVV10": [9.5, 10.2, 10.6, 10.9], "rev-vdW-DF2": [9.3, 10.0, 10.5, 10.9], "optB88-vdW": [8.9, 9.7, 10.2, 10.6], "HSE06-D3(BJ)": [9.4, 10.1, 10.5, 10.9], "ωB97M-V": [8.3, 9.2, 9.8, 10.2], "spread": [1.2, 1.0, 0.8, 0.7]}, "desorption_of_its_by_product": {"log10_prefactor_per_second_at_250_C": 18.1, "arrhenius_activation_energy_eV_at_250_C": {"r²SCAN+rVV10": 1.61, "rev-vdW-DF2": 1.41, "optB88-vdW": 1.66, "HSE06-D3(BJ)": 1.8, "ωB97M-V": 1.75}, "log10_rate_constant_per_second": {"r²SCAN+rVV10": [-1.2, 2.5, 5.0, 6.8], "rev-vdW-DF2": [1.2, 4.4, 6.6, 8.2], "optB88-vdW": [-1.7, 2.1, 4.6, 6.5], "HSE06-D3(BJ)": [-3.4, 0.7, 3.5, 5.5], "ωB97M-V": [-2.9, 1.2, 3.9, 5.8], "spread": [4.6, 3.7, 3.1, 2.7]}}, "log10_rate_per_site_per_second": {"r²SCAN+rVV10": [-1.3, 2.4, 4.8, 6.6], "rev-vdW-DF2": [1.2, 4.4, 6.6, 8.1], "optB88-vdW": [-1.7, 2.1, 4.6, 6.4], "HSE06-D3(BJ)": [-3.5, 0.6, 3.3, 5.3], "ωB97M-V": [-3.0, 1.0, 3.6, 5.6], "spread": [4.7, 3.8, 3.3, 2.8]}}]}, "notes_on_the_results": {"doubts": ["Every OH bridges two Zr, whereas half of those on the like face of HfO₂ are terminal, so the two differ in their sites as well as their cation."]}, "run_times": ["r²SCAN+rVV10 relaxation, with the learned potential PET-MAD choosing the steps, 2 runs (145 to 159 atoms): 67 to 110 s each on 16 vCPUs (AMD EPYC).", "r²SCAN+rVV10 single point, with a search for lower electronic states, 7 runs (145 to 159 atoms): 204 to 446 s each on 16 vCPUs (AMD EPYC, Intel Xeon).", "search for the step's paths with the learned potential PET-MAD and D3(BJ) (159 atoms): 1,999 s on 32 vCPUs (AMD EPYC).", "r²SCAN+rVV10 search for saddles and their ends in the DFT code, with the learned potential PET-MAD choosing the steps (159 atoms): 1,917 s on 16 vCPUs (AMD EPYC).", "r²SCAN+rVV10 relaxation of a molecule in the DFT code, with the learned potential PET-MAD choosing the steps (14 atoms): 54 s on 8 vCPUs (Intel Xeon).", "r²SCAN+rVV10 single point of a molecule in the DFT code, with a search for lower electronic states (14 atoms): 86 s on 8 vCPUs (Intel Xeon).", "rev-vdW-DF2 single point of a molecule in the DFT code, with a search for lower electronic states (14 atoms): 43 s on 8 vCPUs (Intel Xeon).", "optB88-vdW single point of a molecule in the DFT code, with a search for lower electronic states (14 atoms): 68 s on 8 vCPUs (Intel Xeon).", "HSE06-D3(BJ) single point of a molecule in the DFT code, with a search for lower electronic states (14 atoms): 88 s on 8 vCPUs (Intel Xeon).", "ωB97M-V single point of a molecule in the DFT code, with a search for lower electronic states (14 atoms): 157 s on 8 vCPUs (Intel Xeon).", "rev-vdW-DF2 single point, with a search for lower electronic states (159 atoms): 77 s on 16 vCPUs (AMD EPYC).", "optB88-vdW single point, with a search for lower electronic states (159 atoms): 72 s on 16 vCPUs (AMD EPYC).", "HSE06-D3(BJ) single point, with a search for lower electronic states (159 atoms): 29 s on one H200.", "ωB97M-V single point, with a search for lower electronic states (159 atoms): 40 s on one H200.", "rev-vdW-DF2 single points on 3 structures in the DFT code, with a search for lower electronic states (159 atoms): 279 s on 16 vCPUs (Intel Xeon).", "optB88-vdW single points on 3 structures in the DFT code, with a search for lower electronic states (159 atoms): 139 s on 16 vCPUs (AMD EPYC).", "HSE06-D3(BJ) single points on 3 structures in the DFT code, with a search for lower electronic states (159 atoms): 74 s on one H200.", "ωB97M-V single points on 3 structures in the DFT code, with a search for lower electronic states (159 atoms): 140 s on one H200.", "r²SCAN+rVV10 force constants by finite differences in the DFT code, 7 runs (145 to 159 atoms): 136 to 1,905 s each on 16 vCPUs (AMD EPYC).", "r²SCAN+rVV10 force constants by finite differences in the DFT code (14 atoms): 646 s on 8 vCPUs (Intel Xeon)."]}